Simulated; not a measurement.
{"formula": "YSc7", "space_group": "Immm", "property": "Bader charges", "method": {"name": "r²SCAN, with Bader's analysis of the density", "program": "our DFT code", "known_error": "In our tests on over 100 crystals, our DFT code's and VASP's mean charges of an element differed by 0.01 e in the median, and by about 0.3 e at most, in perchlorates, where our DFT code's match a calculation with all the electrons."}, "notes": ["Sites are numbered by element in the order of the structure's list, and are given only where an element's atoms differ by 0.05 e or more.", "A Bader charge is not an oxidation state: in a salt it's usually smaller, and in an alloy it also counts how the atoms share the space.", "Our own script averages the atoms' charges, and gives any maximum of the density on a bond between two like atoms of a non-metal or metalloid to those atoms.", "Electrons between the atoms, as in an electride, count as an atom's unless the density has a maximum there.", "The remaining notes are on the crystal's structure and ground state.", "r²SCAN can give a metal moments that are too large, or that the real one lacks, and can choose the wrong order."], "structure": {"cell": {"a": 3.264, "b": 10.342, "c": 12.35}, "sites": [["Y", "2a", 0, 0, 0], ["Sc", "2d", 0.5, 0, 0.5], ["Sc", "4j", 0.5, 0, 0.2435], ["Sc", "8l", 0, 0.2275, 0.3684]], "relaxed_in": "r²SCAN", "starting_structure": "a calculated one from the Alexandria database"}, "values": {"mean_charges_e": {"Y": 0.16, "Sc": -0.02}, "charges_of_unlike_sites_e": {"Sc1": -0.27, "Sc2": -0.66, "Sc3": 0.36}, "mean_basin_volumes_Å3": {"Y": 29.6, "Sc": 25.6}}, "ground_state": {"method": "r²SCAN", "program": "our DFT code", "energy_above_hull_meV_per_atom": 51, "magnetic_order": "antiferromagnetic"}, "run_times": {"this_property": ["Our DFT code, r²SCAN single point with Bader charges (16 atoms, 216 k-points, spin-polarised): 1.8 min on 16 vCPUs (AMD EPYC)."]}}